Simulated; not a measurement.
{"formula": "RbVBr3", "space_group": "P6_3cm", "property": "surface energy and band edges", "of": {"face": "(1 1 -2 0)", "terminations": ["RbBr, with 2 Br at 1.06 Å beneath it as cut", "RbBr, with 2 Br at 1.06 Å beneath it as cut"]}, "method": {"name": "r²SCAN+U+rVV10 (U = 1 eV on V) on a slab", "program": "dft"}, "notes": ["The cut breaks 17.3 Rb–Br (3.58 to 4.05 Å) bonds per nm², for the two new faces together.", "The slab's two sides end in the same planes, but their atoms may lie differently, so its energy and stress are their means, and any pair of numbers has one for each.", "With a U, the d or f electrons at a face may have several states, and no other was sought.", "The slab is bare and stoichiometric. A learned potential (PET-OMat) chose its cut and starting positions, from which r²SCAN+U+rVV10 relaxed it.", "The remaining notes are on the crystal's structure and ground state.", "In our tests on five chlorides and bromides, the gap in r²SCAN with a U was up to 1.5 eV too narrow.", "r²SCAN+U+rVV10 can choose the wrong magnetic order, or give one to a crystal that really has none."], "caution": "Some of these results are doubtful; see the notes after them.", "values": {"mean_surface_energy_J_per_m2": null, "ionisation_energy_eV": null, "electron_affinity_eV": null}, "structure": {"cell": {"a": 12.774, "c": 6.287}, "sites": [["Rb", "6c", 0.3342, 0, 0], ["V", "2a", 0, 0, 0.2056], ["V", "4b", "1/3", "2/3", 0.2742], ["Br", "6c", 0.1656, 0, 0.455], ["Br", "12d", 0.1679, 0.5008, 0.5245]], "relaxed_in": "r²SCAN+U+rVV10 (U = 1 eV on V)", "starting_structure": "a measured one from the Crystallography Open Database", "slab": {"atoms": 60, "thickness_A": 12.8, "surface_cell": {"a": 6.29, "b": 22.13, "gamma": 90.0}}}, "ground_state": {"method": "r²SCAN+U+rVV10", "program": "dft", "energy_above_hull_meV_per_atom": 0, "magnetic_order": "antiferromagnetic"}, "notes_on_the_results": {"notes": ["More than 3.5 Å below the face, neighbouring atoms move 0.6 Å against each other as the slab relaxes, so it may no longer be a piece of this crystal. So its figures are unreliable, and none is given as a value."], "on_the_method": {"known_error": "None applies, since it gives no value."}}, "run_times": {"this_property": ["The learned potential PET-OMat, first guess at the structure, which DFT may not use (30 atoms): 10 s on 4 vCPUs (Intel Xeon).", "The learned potential PET-OMat, screening and relaxations of candidate slabs, 4 runs: from 55 s (at most 96 atoms, 1 face) to 5.5 min (at most 96 atoms, 8 faces) on 16 vCPUs (AMD EPYC), summing to 14 min.", "r²SCAN+U+rVV10 relaxation in a fixed cell, 4 runs (spin-polarised, cell with vacuum): from 95 s (30 atoms, 6 k-points, 6 steps) to 7.2 min (90 atoms, 3 k-points, 5 steps) on 16 vCPUs (Intel Xeon), summing to 15 min.", "r²SCAN+U+rVV10 relaxation in a fixed cell (150 atoms, 3 k-points, spin-polarised, cell with vacuum, 8 steps): 8.1 min on 32 vCPUs (Intel Xeon).", "r²SCAN+U+rVV10 single point, 9 runs (spin-polarised): from 24 s (30 atoms, 2 k-points, cell with vacuum) to 11 min (150 atoms, 4 k-points, cell with vacuum) on 16 vCPUs (Intel Xeon), summing to 25 min.", "r²SCAN+U+rVV10 single point with band energies, 4 runs (spin-polarised): from 15 s (30 atoms, 16 k-points, bands at 1 k-point) to 26 min (150 atoms, 4 k-points, bands at 11 k-points, cell with vacuum) on 16 vCPUs, summing to 33 min.", "HSE06 single point with band energies (30 atoms, 12 k-points, bands at 3 k-points, spin-polarised): 2.7 min on 32 vCPUs (Intel Xeon).", "HSE06 single point (30 atoms, 2 k-points, spin-polarised, cell with vacuum): 95 s on 16 vCPUs (Intel Xeon).", "Together these used 29 vCPU-hours.", "These runs were for 3 cuts of its faces together."]}}